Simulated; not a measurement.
{"formula": "TaC", "space_group": "Fm-3m", "property": "the elastic constants, and the bulk, shear and Young's moduli, in a hybrid", "method": {"name": "small strains in a hybrid, starting from the crystal as relaxed in PBE0", "program": "dft", "run_in": "PBE0", "as_run": ["The DFT code strained the relaxed crystal in PBE0. Its stresses are corrected for a coarse k-mesh by runs of r²SCAN. r²SCAN has next to no gap there, so that correction is rough. With unscreened exchange a metal's shear constants may be further off."], "in_general": "The crystal is strained slightly along each independent direction, in the hybrid that relaxed it and its own magnetic order. Each cell's atoms are relaxed on a coarse k-mesh, and r²SCAN's change of stress on a fine one corrects for that, except in a magnetic or correlated insulator, or where a strain nearly closes r²SCAN's gap. The moduli are Hill's means at 0 K. The DFT code relaxes the crystal and each strained cell's atoms, and gives the stresses. Our own scripts combine them and fit the constants."}, "caution": "Some of these results are doubtful; see the notes after them.", "values": {"bulk_modulus_in_GPa": 355, "shear_modulus_in_GPa": 248, "Young's_modulus_in_GPa": 603}, "structure": {"cell": {"a": 4.449}, "sites": [["Ta", "4a", 0, 0, 0], ["C", "4b", 0.5, 0.5, 0.5]], "relaxed_in": "PBE0", "starting_structure": "a measured one from the Crystallography Open Database"}, "notes_on_the_results": {"notes": ["The DFT code strained the relaxed crystal in PBE0. Its stresses are corrected for a coarse k-mesh by runs of r²SCAN. r²SCAN has next to no gap there, so that correction is rough. With unscreened exchange a metal's shear constants may be further off.", "Elastic constants in GPa (atoms relaxed under strains of about 2%): C₁₁ = 818, C₁₂ = 124, C₄₄ = 197.", "A polycrystal, by Hill's mean: bulk modulus 355 GPa, shear modulus 248 GPa, Young's modulus 603 GPa, Poisson's ratio 0.22.", "With 2,744 k-points on the coarse mesh in place of 2,000, the bulk and shear moduli are 355 and 237 GPa, and single strains' stiffnesses move by up to 11%.", "Held at the hybrid's lattice and not its own, and with its atoms relaxed, r²SCAN gives a bulk modulus of 354 GPa and a shear modulus of 238 GPa."], "on_the_method": {"caveats": ["With 2,744 k-points on the coarse mesh in place of 2,000, the bulk and shear moduli are 355 and 237 GPa, and single strains' stiffnesses move by up to 11%."]}}, "run_times": {"this_calculation": ["r²SCAN relaxation in a fixed cell for the elastic constants (2 atoms, 26×26×26 k-mesh, 1 step): 4 s on 4 vCPUs (AMD EPYC).", "r²SCAN relaxation in a fixed cell for the elastic constants, 2 runs (2 atoms, 26×26×26 k-mesh, 1 step): 5 to 6 s each on 16 vCPUs (AMD EPYC).", "PBE0 relaxation in a fixed cell for the elastic constants, 2 runs (2 atoms, 2,000 k-points, 1 step): 83 to 84 s each on 16 vCPUs (AMD EPYC).", "r²SCAN single point for the elastic constants, 6 runs (2 atoms): from 2 s (2,000 k-points) to 24 s (26×26×26 k-mesh) on 4 vCPUs, summing to 45 s.", "PBE0 single point for the elastic constants, 2 runs (2 atoms, 14×14×14 k-mesh): 49 s each on 16 vCPUs (AMD EPYC).", "Together these used 77 vCPU-minutes."]}}